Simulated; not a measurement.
{"formula": "Th2Np2N7", "space_group": "Fd-3m", "property": "magnetic ground state among collinear orders", "method": {"name": "r²SCAN", "program": "dft", "known_error": "On compounds of Ce, Yb and the actinides in our tests, it told rightly whether a magnet has a net moment or is an antiferromagnet in 29 of 41, and gave moments to 30 of 43 that have no magnetic order."}, "notes": ["The moments are spins alone, and a site's is that within a sphere whose radius is about 0.4 of its atom's shortest bond.", "A label such as N2 counts that element's sites, in the structure's order.", "The values with spin–orbit coupling rest on a further run, with no atom moved and the spins started along c. All the others leave it out. A small change in an actinide's spin doesn't show that the coupling matters little.", "A partly filled 5f shell has several states in r²SCAN, and a calculation can end in one that is up to 0.1 eV per atom above the lowest, with another gap and another ranking of the magnetic orders.", "The moments on neptunium are the spins alone, without the orbital moment, which opposes the spin and is usually as large or larger. The real moments on neptunium, and their order, may be quite different, or they may vanish.", "The fillings of the 5f orbitals in these states weren't compared, so some of the difference between them may not be a coupling of the spins.", "r²SCAN puts the filled 5f levels of neptunium too high and the empty ones too low, so the real gap may be much wider than r²SCAN's.", "The ground state's two gaps alone don't show whether spin–orbit coupling has inverted the bands.", "With spin–orbit coupling a gap in r²SCAN is usually too narrow, unless the bands are inverted, so it needn't be nearer the real one than the gap without."], "caution": "Some of these results are doubtful; see the notes after them.", "structure": {"origin_choice": 2, "cell": {"a": 10.858}, "sites": [["Th", "16c", 0, 0, 0], ["Np", "16d", 0.5, 0.5, 0.5], ["N", "8a", 0.125, 0.125, 0.125], ["N", "48f", 0.4155, 0.125, 0.125]], "relaxed_in": "r²SCAN", "starting_structure": "a calculated one from the Alexandria database"}, "values": {"magnetic_order": "ferromagnetic", "net_moment_μB_per_formula_unit": 1.0, "magnetisation_T": 0.073, "site_moments_μB": {"Np": [1.1, -0.06], "N2": [0.0, -0.04, -0.09]}, "with_spin_orbit": {"sizes_of_spin_moments_μB": {"Np": {"from": 0.04, "to": 0.99}}, "net_spin_moment_μB_per_formula_unit": 0.93}, "without_it_on_the_same_k_points": {"sizes_of_spin_moments_μB": {"Np": {"from": 0.06, "to": 1.1}}, "net_spin_moment_μB_per_formula_unit": 1.0}}, "ground_state": {"method": "r²SCAN", "program": "dft", "energy_above_hull_meV_per_atom": 0}, "notes_on_the_results": {"notes": ["By their coarse meshes of k-points, the list's energies can be several meV off.", "This is the lowest state found from 14 collinear starts. The list's distances and energies, per magnetic atom, are from rougher runs with fewer k-points, on the structure relaxed from parallel spins. With the full k-points, and relaxed only where that promised a gain, the best other state lies 173 meV per magnetic atom higher. In the list, the states at 0, +15.0 and +289 are metals. The atoms that count as magnetic here are half of the Np.", "In its magnetic order, a distortion strains the crystal by up to 0.5% and shifts atoms by up to 0.04 Å, which is averaged out in the structure that is given. Before that averaging, half of Np has 6 N (4 at 2.09 and 2 at 2.13 Å) and half has 6 N (2 at 2.13 and 4 at 2.17 Å)."]}}